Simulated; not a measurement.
{"formula": "Sr2ZnPdO5", "space_group": "Cmc2_1", "property": "point defect", "of": {"defect": "Li on Zn's site"}, "method": {"name": "HSE06 supercell at one k-point, with the atoms held where r²SCAN left them after a search in PBEsol, and corrected for its size", "program": "VASP 6.6.1, with our DFT code for the band gap and the permittivities, and pydefect 0.10.1 for the correction"}, "notes": ["Charges from +1 to −1 were calculated, in a supercell of 90 atoms whose images lie 10.3 Å apart. There, at one mean-value k-point, away from Γ, VASP relaxed ten defect structures with PBEsol, and then, with r²SCAN, the best at each charge that the defect held. A relaxation stops, often at its first step in the second functional, once it is predicted to gain under 4 meV more in the first or 8 meV in the second, and that gain is counted. One that runs out of steps may have up to 50 meV left. The size correction (after Kumagai and Oba) uses a static permittivity of 12.5 to 17.6 by axis.", "This Li has no valence electron left to give once the defect's charge is −1, so at +1 the further holes are on the host's atoms. Only the nearest neighbours are listed, so longer bonds may be left out.", "The remaining notes are on the crystal's structure and ground state.", "The gap of an oxide of Zn, Cd, In or tetravalent Sn in r²SCAN is often half the real one."], "values": {"host_band_gap_eV": 1.92, "stable_charges": [1, -1], "further_charges_may_be_stable": true, "transition_levels": [{"charges": "+1/-1", "above_valence_band_eV": 0.76, "below_conduction_band_eV": 1.15}]}, "structure": {"cell": {"a": 3.28, "b": 14.184, "c": 10.296}, "sites": [["Sr", "4a", 0, 0.0998, 0], ["Sr", "4a", 0, 0.1297, 0.3717], ["Zn", "4a", 0, 0.4496, 0.2193], ["Pd", "4a", 0, 0.2174, 0.6521], ["O", "4a", 0, 0.0723, 0.6232], ["O", "4a", 0, 0.2745, 0.0289], ["O", "4a", 0, 0.2989, 0.2735], ["O", "4a", 0, 0.358, 0.678], ["O", "4a", 0, 0.4989, 0.3881]], "relaxed_in": "r²SCAN", "starting_structure": "a calculated one from the Alexandria database"}, "ground_state": {"method": "r²SCAN", "program": "our DFT code", "energy_above_hull_meV_per_atom": 63, "magnetic_order": "none"}, "notes_on_the_results": {"notes": ["VASP then ran HSE06 on four of the defect's structures and on the perfect cell, with the atoms held. Those are the states that were stable in r²SCAN or might become so, and the hybrid hasn't tested any other charge. The valence-band top is the perfect cell's highest level, moved by r²SCAN's step from its k-point to the true top, and the gap of 1.9 eV is HSE06's by our DFT code.", "As the Fermi level rises through the gap, the defect's charge goes from +1 to −1. (+1/−1) lies 0.76 eV above the valence-band top and 1.15 eV below the conduction-band bottom. It takes more than one electron at once, but there the charge 0 lies 0.10 eV higher, so near that a negative U isn't shown.", "Counting from the valence-band top, the study from r²SCAN's energies, in the same gap, has (+1/−1) at 0.66 eV.", "At a charge of −1, it has 4 O at 1.89 to 2.08 Å, where Zn had 4 O at 1.87 to 2.21 Å. At a charge of +1, it has 4 O at 1.82 to 2.36 Å, where Zn had 4 O at 1.87 to 2.21 Å, and lies 0.5 Å off the site, and one O atom has moved 1.7 Å off its site, and two O have formed a bond of 1.40 Å."], "on_the_method": {"known_error": "Only two deep acceptors' levels were checked, which were 0.06 and 0.13 eV deeper than measured."}}, "run_times": {"this_property": ["Our DFT code, r²SCAN single point (18 atoms, 81 k-points): 49 s on 4 vCPUs (Intel Xeon).", "Our DFT code, HSE06 single point with band energies (18 atoms, 80 k-points, bands at 4 k-points): 2.2 min on 16 vCPUs (AMD EPYC).", "Our DFT code, r²SCAN single point with band energies (18 atoms, 80 k-points, bands at 4 k-points): 23 s on 4 vCPUs (Intel Xeon).", "Our DFT code, r²SCAN DFPT Γ-point phonons, permittivity and Born charges with their ground state (18 atoms, 120 k-points, further k-points of its own for the field's response): 76 s on 16 vCPUs (AMD EPYC).", "pydefect, finite-size charge corrections, 19 runs: 2 to 5 s each on 4 vCPUs, summing to 47 s.", "Its runs, timed or not, include those on the perfect crystal, and the semilocal search for the defect's structures."]}}